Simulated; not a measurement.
{"formula": "Sb2Se3", "space_group": "Pnma", "property": "point defect", "of": {"defect": "Mg on Sb's site", "site": ["Sb", "4c", 0.2453, 0.25, 0.442]}, "method": {"name": "r²SCAN+rVV10 supercell at one k-point, searched from several starting structures in PBEsol, corrected for its size, and set against HSE06's band edges", "program": "VASP 6.6.1, with our DFT code for the band edges and the permittivity, and pydefect 0.10.1 for the correction", "known_error": "Twenty-four acceptors' levels were 0.26 eV from measured ones on average, and mostly too deep; formation energies were 0.5 eV off for Schottky and Frenkel pairs, nearly all in halides, and a like calculation of neutral oxygen vacancies was 0.8 eV off."}, "notes": ["Charges from +1 to −1 were calculated, in a supercell of 60 atoms whose images lie 11.5 Å apart. There, at one mean-value k-point, away from Γ, VASP relaxed twelve defect structures with PBEsol, and then, with r²SCAN+rVV10, the best at each charge that the defect held. A relaxation stops, often at its first step in the second functional, once it is predicted to gain under 4 meV more in the first or 8 meV in the second, and that gain is counted. One that runs out of steps may have up to 50 meV left. The size correction (after Kumagai and Oba) uses a static permittivity of 11.5 to 16.3 by axis. Of two sites it is on the one that is lowest at a charge of −1, by 0.04 eV in PBEsol. Its other charges were started only there, and on another site its levels may differ.", "This Mg has no valence electron left to give once the defect's charge is −1, so at +1 the further holes are on the host's atoms. Only the nearest neighbours are listed, so longer bonds may be left out.", "The remaining notes are on the crystal's structure and ground state.", "A crystal with this formula and space group has been made, but this one began from another, predicted structure, and needn't have the same arrangement of atoms.", "Without spin–orbit coupling, a narrow gap in r²SCAN+rVV10 of a compound of Sb, Te, Hg or Tl can be too wide as well as too narrow."], "caution": "Some of these results are doubtful; see the notes after them.", "values": {"stable_charges": null, "transition_levels": null, "formation_energy_with_fermi_level_at_valence_band_top_eV": null, "formation_energy_with_fermi_level_in_mid_gap_eV": null}, "structure": {"cell": {"a": 12.557, "b": 3.818, "c": 12.446}, "sites": [["Sb", "4c", 0.0339, 0.25, 0.2383], ["Sb", "4c", 0.2453, 0.25, 0.442], ["Se", "4c", 0.1109, 0.25, 0.961], ["Se", "4c", 0.2403, 0.25, 0.2336], ["Se", "4c", 0.485, 0.25, 0.8837]], "relaxed_in": "r²SCAN+rVV10", "starting_structure": "a calculated one from the Alexandria database"}, "ground_state": {"method": "r²SCAN+rVV10", "program": "our DFT code", "energy_above_hull_meV_per_atom": 67, "magnetic_order": "none"}, "notes_on_the_results": {"notes": ["The band edges are HSE06's, by our DFT code, 0.9 eV apart. Aligned by the mean electrostatic potential, HSE06's valence-band top lies 0.15 eV below r²SCAN+rVV10's, and its conduction-band bottom 0.17 eV above r²SCAN+rVV10's, whose gap is 0.56 eV with the supercell's settings. These values leave out spin–orbit coupling, which narrows the ground state's gap by 0.07 eV. Unless it is said below, a deep level stays put while those edges move, so its depth changes by that edge's shift.", "The defect's levels aren't settled, since the perfect crystal itself gains by the distortion that the defect sets off.", "What follows is what came out all the same, and none of it is settled. Started from the distortion around one of the defect's states, the perfect supercell falls by 0.10 eV in PBEsol, and each state's energy may hold a gain of that kind. As the Fermi level rises through the gap, the defect's charge goes from +1 to 0, then −1. (+1/0) lies 0.11 eV above the valence-band top and 0.77 eV below the conduction-band bottom. (0/−1) lies 0.22 eV above the valence-band top and 0.67 eV below the conduction-band bottom: its hole traps itself on a pair of Se that were 3.93 Å apart. That comes from the closed shell's own orbital, counted from the band edge, which avoids the self-interaction that spreads such a carrier. This level moves with that edge, so HSE06's shift is no part of its depth.", "At a charge of −1, it has 4 Se at 2.55 to 2.88 Å, where Sb had 3 Se at 2.59 to 2.64 Å, and lies 0.8 Å off the site, and 2 Sb atoms have moved 0.8 Å off their sites. At a charge of +1, it has 4 Se at 2.56 to 2.76 Å, where Sb had 3 Se at 2.59 to 2.64 Å, and lies 0.6 Å off the site, and one Se atom has moved 1.3 Å off its site, and two Se have formed a bond of 2.37 Å. At a charge of 0 the defect has the trapped hole. It is shared by two Se, which close from 3.93 to 3.19 Å and hold 38% of its orbital each. A bond forms between one Sb and one Se, which close from 3.71 to 2.57 Å. A bond breaks between one Sb and one Se, which part from 2.60 to 3.78 Å.", "Formation energy, not settled: 1.31 eV with the Fermi level in mid-gap (1.41 eV at the valence-band top and 0.86 eV at the conduction-band bottom), under the conditions of growth that favour the defect most, with chemical potentials, counted from the elements at 0 K, of −2.90 eV for Mg and −0.20 eV for Sb, in equilibrium with solid SbSe₂ (structure by analogy), solid Sb₈Se₉ (structure by analogy) and solid MgSb₄Se₇ from Alexandria. These energies put the crystal 17 meV per atom above its competing phases of other formulas, which is within the functional's error, so it is taken as level with them, which narrows the chemical potentials' range or fixes them.", "At a charge of 0 the defect can capture an electron from the conduction-band bottom, which frees 0.67 eV. Its luminescence isn't settled, since its levels aren't, so these numbers are only for information. The atoms then move, by 22.4 amu^½ Å in mass-weighted distance, and give 0.59 eV to phonons, so the emission peaks at 0.07 eV. Of that relaxation, 0.07 eV is the correction for the cell's size, mostly for the ions' polarisation beyond it. The motion and its forces are only those within the cell. By the forces that set off that motion, the phonons' mean energy is 15 meV, and so the Huang–Rhys factor is 39. That makes the band 0.23 eV wide at half its height in the cold, and 0.42 eV at 300 K. The two states' parabolas cross 0.00 eV up, which is the classical barrier to capture without light. Any error in HSE06's gap passes into these energies.", "The remaining notes are on the crystal's structure and ground state.", "The crystal lies 67 meV per atom above another structure of this formula, a measured one (COD 1537807) in space group Pnma too but with its atoms arranged differently."]}, "run_times": {"this_property": ["Our DFT code, r²SCAN single point (20 atoms, 20 k-points): 20 s on 4 vCPUs (AMD EPYC).", "Our DFT code, r²SCAN single point (20 atoms, 90 k-points): 13 s on 16 vCPUs (AMD EPYC).", "Our DFT code, r²SCAN single point with band energies (20 atoms, 40 k-points, bands at 74 k-points): 32 s on 16 vCPUs (AMD EPYC).", "Our DFT code, r²SCAN single point with band energies, 2 runs (20 atoms, bands at 4 k-points): 17 s (32 k-points) and 30 s (40 k-points) on 4 vCPUs (AMD EPYC).", "Our DFT code, HSE06 single point with band energies (20 atoms, 32 k-points, bands at 1 k-point): 3.0 min on 32 vCPUs (AMD EPYC).", "Our DFT code, r²SCAN DFPT Γ-point phonons, permittivity and Born charges with their ground state (20 atoms, 90 k-points, further k-points of its own for the field's response): 4.6 min on 16 vCPUs (Intel Xeon).", "pydefect, finite-size charge corrections, 22 runs: 2 to 4 s each on 4 vCPUs, summing to 60 s.", "Its runs, timed or not, include those on the perfect crystal, and any on an element, but not those behind its hull of competing phases."]}}